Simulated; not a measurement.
{"property": "migration barrier of a dopant or an impurity", "host": "ZnS", "host_structure": "zinc-blende", "guest": "Li", "defect": "interstitial Li", "charge": 1, "unpaired_electrons": 0, "choice_of_charge": "Only this charge was tried. It needn't be the stable one at a given Fermi level.", "definition": "The highest point of the lowest path that was found on which the guest can travel without end in at least one direction, counted from the defect's lowest form (a form is a relaxed local minimum), at a fixed charge and spin. As for diffusion in equilibrium, the path needn't pass through that form, though a guest that starts there has to get out of it first. The guest may take a host atom's site while that atom stays beside it (within 3.3 Å for the lowest form, unless the path has a lower one, and about 4.7 Å on the way, or 0.3 Å more in the larger cell). It leaves out the energy to form the defect, and any trapping at others.", "method": "Plane-wave PAW DFT in our DFT code, on the host's r²SCAN lattice, with the supercell fixed and all atoms free. Forms were relaxed from many starts and joined by climbing-image elastic bands, in r²SCAN at 420 eV, in 64 sites with 2×2×2 k-points. The search then went on from its low forms and hops in 216 sites with one mean-value k-point. In all it took 40 relaxations and 10 bands in r²SCAN. r²SCAN's barrier is from single points on the deciding structures, at 520 eV with 2×2×2 k-points. HSE06's adds to each of those the change from r²SCAN to HSE06 in the 64-site cell, where both relaxed the forms and the bands. HSE06 had no search of its own. The barrier has no spin polarisation. Single points at 420 eV, with the searches' k-points, then tested the lowest form and the highest saddle against r²SCAN's triplet and, if that lay under 2.5 eV above, against a start with opposite spins. Warnings about magnetism can come from those. A charged cell has a uniform background, and no correction, which would nearly cancel in a barrier. There is no zero-point, thermal, spin–orbit or added dispersion term.", "known_errors": "Against measured barriers of interstitials, r²SCAN missed 13 in covalent semiconductors, mostly silicon, by 0.11 eV on average (at worst 0.75 too low); 5 of H, Li and He in TiO₂, SnO₂ and In₂O₃ by 0.42 eV on average (at worst 1.15 too low); and 10 loosely measured ones, most in nitrides, by 0.43 eV on average (at worst 1.15 too low). HSE06 did about as well. None was of a halogen or in HfO₂, ZrO₂ or Al₂O₃, and a measured barrier can include trapping or be along a harder direction. The search can miss a lower form or path. A second one, with other random starts and twice the effort, moved 3 of 97 barriers by over 0.1 eV. VASP, on the same structures, came within 0.02 eV of 18 r²SCAN barriers of closed-shell defects in hosts with a gap, on average, and 0.11 at worst.", "migration_barrier_eV": {"r2SCAN": 0.59, "HSE06": 0.6}, "r2SCAN_barrier_is_for_travel": "in all three dimensions", "directions": {"about": "These are r²SCAN's as relaxed, and those by extent count from form A. Directions and planes are in the conventional cell, and stand for their equivalents, which together may span more dimensions than one path does. All but the lowest had a lighter search, and so are upper bounds.", "r2SCAN_barriers_by_extent_of_travel_eV": {"in all three dimensions": 0.59}}, "path": {"about": "Structures and energies here are r²SCAN's as relaxed, before the final single points, and energies count from form A. A letter stands for all of a form's copies by symmetry, and a hop may be taken either way. Up to five of the lowest forms are listed, with those on the path. Other atoms than those named may lie well off their sites.", "forms": {"A": {"r2SCAN_energy_eV": 0.0, "is": "Li between the sites. Nearest to the guest are 4 S at 2.33 Å and 6 Zn at 2.80 Å."}, "B": {"r2SCAN_energy_eV": 0.29, "is": "Li between the sites. Nearest to the guest are 4 Zn at 2.53 Å and 6 S at 2.65 Å."}}, "hops": [{"hop": 1, "between": ["B", "A"], "largest_moves": "Li by 2.3 Å", "r2SCAN_energies_along_it_eV": [0.29, 0.42, 0.59, 0.44, 0.12, 0.0], "is_the_highest": true}], "a_sequence_of_hops_that_repeats": [1, 1], "at_the_highest_saddle": "Nearest to the guest are 3 S at 2.26 Å and 3 Zn at 2.46 Å."}, "r2SCAN_as_relaxed_by_sites_in_the_supercell_eV": {"64": 0.59, "216": 0.59, "64, for the larger cell's form and saddle": 0.59}, "structures": {"about": "The cells are the host's r²SCAN ones. The atoms are those within 4.5 Å of the guest, in Å from it, as r²SCAN relaxed them. The saddle needn't lie beside the lowest form.", "space_group": "F-43m (216)", "conventional_cell_ang": [[5.389, 0.0, 0.0], [0.0, 5.389, 0.0], [0.0, 0.0, 5.389]], "supercell_ang": [[0.0, -16.167, 0.0], [-16.167, 0.0, 0.0], [0.0, 0.0, -16.167]], "lowest_form": ["Li 0.00 0.00 0.00", "S -1.34 1.35 1.35", "S -1.35 -1.35 -1.35", "S 1.35 1.35 -1.35", "S 1.35 -1.35 1.35", "Zn -2.80 0.00 0.00", "Zn 0.00 0.00 -2.80", "Zn 0.00 2.80 0.00", "Zn 0.00 -2.80 0.00", "Zn 0.00 0.00 2.80", "Zn 2.80 0.00 0.00", "S -4.06 1.36 -1.36", "S -1.35 1.36 -4.06", "S -1.35 4.06 -1.36", "S -4.06 -1.36 1.36", "S -1.35 -4.06 1.36", "S -1.35 -1.36 4.06", "S 1.37 -1.36 -4.06", "S 1.37 -4.06 -1.36", "S 1.37 4.06 1.36", "S 1.36 1.36 4.06", "S 4.06 -1.36 -1.36", "S 4.06 1.36 1.36"], "highest_saddle": ["Li 0.00 0.00 0.00", "S -0.65 -2.07 -0.65", "S 2.07 0.65 -0.65", "S -0.65 0.65 2.07", "Zn 0.80 -0.80 -2.19", "Zn -2.19 -0.80 0.80", "Zn 0.80 2.19 0.80", "Zn -1.98 1.98 -1.98", "S -0.62 0.62 -3.33", "S -0.62 3.33 -0.62", "S -3.33 0.62 -0.62", "S 2.05 -2.05 2.05", "Zn 0.72 -3.43 0.72", "Zn 3.43 -0.72 0.72", "Zn 0.72 -0.72 3.43", "Zn 3.44 2.02 -2.02", "Zn -2.02 -3.44 -2.02", "Zn -2.02 2.02 3.44"]}, "warnings_in_any_run_including_those_set_aside": {"cutoff_below_recommended": "The cutoff of 420 eV is below the recommended 500 eV.", "neb_end_point": "The last end point is at least 0.295 eV higher than another geometry on the same side of the energy maximum, so the barrier from this end point is underestimated.", "lost_moment": "An atom or the cell lost its initial magnetic moment."}, "run_times": ["a first look at one charge, with several r²SCAN relaxations side by side, in our DFT code (65 atoms): 300 s on 16 vCPUs (AMD EPYC).", "a stretch of the search, which is many r²SCAN relaxations and elastic bands, in our DFT code, 2 runs (65 to 217 atoms): 1,288 to 2,002 s each on 16 vCPUs (AMD EPYC).", "r²SCAN single point, in our DFT code, 2 runs (65 atoms): 47 to 52 s each on 16 vCPUs (AMD EPYC).", "r²SCAN single point, at the higher cutoff and on the finer mesh, in our DFT code, 2 runs (217 atoms): 303 to 306 s each on 16 vCPUs (AMD EPYC).", "relaxations in r²SCAN and then in HSE06, in our DFT code (65 atoms): 158 s on 16 vCPUs (AMD EPYC).", "elastic bands in r²SCAN and then in HSE06, with their ends' relaxations, in our DFT code (65 atoms): 478 s on 16 vCPUs (AMD EPYC).", "HSE06 single point, in our DFT code (65 atoms): 141 s on 16 vCPUs (AMD EPYC).", "r²SCAN single points that test a closed shell against spin-polarised states, in our DFT code, 3 runs (65 to 217 atoms): 91 to 387 s each on 16 vCPUs (AMD EPYC)."]}